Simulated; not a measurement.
{"formula": "In4AsP3", "space_group": "P-43m", "property": "a dopant's or impurity's charge states, levels and formation energy", "of": {"defect": "interstitial W"}, "series": ["Guests between the atoms in In4AsP3 (P-43m)", "W between the atoms in different crystals"], "results": {"r²SCAN+rVV10": {"method": {"name": "r²SCAN+rVV10 supercell at one k-point, searched from several starting structures in PBEsol, with more supplied afterwards, corrected for its size, and set against HSE06's band edges, with the energies of the states that are stable or nearly so from a larger supercell of 96 atoms at four k-points", "program": "VASP 6.6.1 for the supercells and the alignment of the band edges, and our DFT code for the host's permittivities, gap in HSE06 and competing phases, with our own scripts for the search, the relaxations and the size correction", "known_error": "As it's run here, against 10 measured levels of interstitials (all in Si or Ge), this method was 0.08 eV off on average, or 7% of the gap (18% at worst), where guessing mid-gap is 27% off. Any that it didn't find in the gap (2) count as at its edge. That passed our mark. As it's run here, against 33 measured levels of 4d and 5d metals on a site (21 in Si or Ge), this method was 0.18 eV off on average, or 14% of the gap (35% at worst), and mostly too high, where guessing mid-gap is 26% off. Any that it didn't find in the gap (5) count as at its edge. That passed our mark. The tests of the method as it's run here weren't blind: the calculation, and our rules for which values count, were refined after results on those cases had been seen, though nothing was fitted to them. Formation energies were checked only for 8 interstitial 3d metals in Si, and were 0.43 eV (16%) from measured ones on average, and mostly too low.", "formation_energies": "They are VASP's, all lowered by 0.07 eV, which is our DFT code's difference from it on single points at a charge of +2, each with its own elements. That is because VASP's PAW files here are lighter."}, "values": {"host_band_gap_in_HSE06_eV": 1.15, "stable_charges": [4, 2, 1, 0], "further_charges_may_be_stable": true, "transition_levels": [{"charges": "+4/+2", "above_valence_band_eV": 0.07, "below_conduction_band_eV": 1.07}, {"charges": "+2/+1", "above_valence_band_eV": 0.81, "below_conduction_band_eV": 0.34}, {"charges": "+1/0", "above_valence_band_eV": 1.1, "below_conduction_band_eV": 0.05}], "formation_energy_with_fermi_level_at_valence_band_top_eV": {"+5": 3.46, "+4": 3.18, "+3": 3.35, "+2": 3.32, "+1": 4.13, "0": 5.23, "-1": 7.28}, "formation_energy_with_fermi_level_in_mid_gap_eV": 4.47, "growth_for_these_energies": {"favours_the_defect": "most", "chemical_potentials_from_elements_at_0_K_eV": {"W": -0.17}, "in_equilibrium_with": ["elemental In", "solid InP from the Materials Project", "solid WP (structure by analogy)"]}, "unpaired_electrons": {"+4": null, "+2": 2, "+1": 1, "0": 0}, "capture_of_a_carrier": {"check_of_the_relaxation_energy": {"method": "r²SCAN+rVV10 in VASP, on its own structures, corrected for each cell's size", "in_the_first_supercell_at_one_k_point_eV": 0.08, "in_96_atoms_with_four_k_points_eV": 0.09}, "charge_before": 1, "captures": "hole", "zero_phonon_line_eV": 0.81, "relaxation_energy_eV": 0.08, "mean_phonon_energy_meV": null, "huang_rhys_factor": null, "classical_barrier_to_nonradiative_capture_eV": null, "emission_peak_if_radiative_eV": 0.73, "emission_width_at_300_K_eV": 0.15}}, "bader_charges": {"method": "Bader's partition of r²SCAN+rVV10's density in our DFT code, on VASP's structures and spins, in units of e. They are usually much smaller than formal charges.", "by_the_cell's_charge": {"+4": {"guest": 0.95, "nearest_neighbours": [{"element": "As", "count": 1, "mean_charge": -0.84, "in_the_perfect_crystal": -0.86}, {"element": "P", "count": 3, "mean_charge": -0.94, "in_the_perfect_crystal": -0.96}]}, "+2": {"guest": 1.02, "nearest_neighbours": [{"element": "In", "count": 1, "mean_charge": 0.72, "in_the_perfect_crystal": 0.94}, {"element": "As", "count": 1, "mean_charge": -0.77, "in_the_perfect_crystal": -0.86}, {"element": "P", "count": 3, "mean_charge": -0.93, "in_the_perfect_crystal": -0.96}]}, "+1": {"guest": 0.89, "nearest_neighbours": [{"element": "In", "count": 1, "mean_charge": 0.71, "in_the_perfect_crystal": 0.94}, {"element": "As", "count": 1, "mean_charge": -0.77, "in_the_perfect_crystal": -0.86}, {"element": "P", "count": 3, "mean_charge": -0.92, "in_the_perfect_crystal": -0.96}]}, "0": {"guest": 0.77, "nearest_neighbours": [{"element": "In", "count": 1, "mean_charge": 0.7, "in_the_perfect_crystal": 0.94}, {"element": "As", "count": 1, "mean_charge": -0.78, "in_the_perfect_crystal": -0.86}, {"element": "P", "count": 3, "mean_charge": -0.91, "in_the_perfect_crystal": -0.96}]}}}, "second_code": {"method": "Our DFT code repeated the stable states in r²SCAN+rVV10 as single points on VASP's structures and spins, with its own PAW files and its own energies of the elements. It then searched each for a lower electronic state, with the spin free and the atoms held. The structures, the band edges, any change in a larger supercell and any hydrogen-like estimate are taken from the first calculation, so those aren't checked.", "levels_above_valence_band": {"(+4/+2)": {"VASP_eV": 0.07, "dft_eV": 0.08, "difference_as_percent_of_the_gap": 1.0}, "(+2/+1)": {"VASP_eV": 0.81, "dft_eV": 0.82, "difference_as_percent_of_the_gap": 1.4}, "(+1/0)": {"VASP_eV": 1.1, "dft_eV": 1.11, "difference_as_percent_of_the_gap": 0.9}}, "formation_energy_from_the_elements_in_mid_gap": {"VASP_eV": 4.37, "dft_eV": 4.3, "difference_as_percent": -1.6}, "search_by_charge": {"+4": "It found no state more than 0.05 eV lower.", "+2": "It found no state more than 0.05 eV lower.", "+1": "It found no state more than 0.05 eV lower.", "0": "It found no state more than 0.05 eV lower."}}, "g0w0": {"method": "Our DFT code ran G₀W₀ from r²SCAN, without spin–orbit coupling, on the host's own cell, with a k-mesh of 3×3×3, and on the defect's closed shells, with the supercell's 48 sites and one k-point. A closed shell's quasiparticle gives the level with the atoms held, and our own code corrects that for the cell's size, taking its charge as a point. VASP's energy of the relaxation that follows is added where an electron leaves, and subtracted where one arrives. A level that takes several electrons at once is the mean of its steps. These levels weren't converged in the cell's size or checked against measurements, and a d or f level can depend strongly on the functional from which G₀W₀ starts.", "host's_gap_eV": 1.13, "levels": {"(+1/0)": {"r²SCAN+rVV10's_level_as_percent_of_HSE06's_gap": 96, "G₀W₀'s_level_above_its_valence_band_eV": 1.15, "as_percent_of_its_gap": 102, "steps": [{"from_charge": 0, "to_charge": 1, "G₀W₀'s_level_with_the_atoms_held_eV": 1.15, "r²SCAN+rVV10's_relaxation_energy_eV": 0.08, "change_in_a_larger_supercell_eV": -0.07}]}}}}, "HSE06": {"method": {"name": "HSE06 supercell at one k-point, with the atoms relaxed from where r²SCAN+rVV10 left them after a search in PBEsol, and from the structures that were supplied afterwards, and corrected for its size, with r²SCAN+rVV10's changes of energy in a larger supercell of 96 atoms at four k-points", "program": "Our DFT code, after the semilocal runs in VASP 6.6.1, with our own scripts for the search, the relaxations and the size correction", "known_error": "As it's run here, against 9 measured levels of interstitials (all in Si or Ge), this method was 0.13 eV off on average, or 12% of the gap (28% at worst), where guessing mid-gap is 26% off. Any that it didn't find in the gap (2) count as at its edge. That missed our pass mark, since it lacked over a fifth of the levels. It gave no value for 1 more. As it's run here, against 33 measured levels of 4d and 5d metals on a site (21 in Si or Ge), this method was 0.12 eV off on average, or 10% of the gap (32% at worst), and mostly too high, where guessing mid-gap is 26% off. Any that it didn't find in the gap (6) count as at its edge. That passed our mark. The tests of the method as it's run here weren't blind: the calculation, and our rules for which values count, were refined after results on those cases had been seen, though nothing was fitted to them."}, "values": {"host_band_gap_eV": 1.15, "stable_charges": [4, 3, 2, 1, 0], "further_charges_may_be_stable": true, "transition_levels": [{"charges": "+4/+3", "above_valence_band_eV": 0.1, "below_conduction_band_eV": 1.05}, {"charges": "+3/+2", "above_valence_band_eV": 0.21, "below_conduction_band_eV": 0.94}, {"charges": "+2/+1", "above_valence_band_eV": 0.83, "below_conduction_band_eV": 0.32}, {"charges": "+1/0", "above_valence_band_eV": null, "below_conduction_band_eV": null}], "capture_of_a_carrier": {"check_of_the_relaxation_energy": {"method": "r²SCAN+rVV10 in VASP, on its own structures, corrected for each cell's size", "in_the_first_supercell_at_one_k_point_eV": 0.08, "in_96_atoms_with_four_k_points_eV": 0.09}, "charge_before": 1, "captures": "hole", "zero_phonon_line_eV": 0.83, "relaxation_energy_eV": 0.09, "mean_phonon_energy_meV": null, "huang_rhys_factor": null, "classical_barrier_to_nonradiative_capture_eV": null, "emission_peak_if_radiative_eV": 0.74, "emission_width_at_300_K_eV": 0.16}}}, "DD-RSH-CAM": {"method": {"name": "DD-RSH-CAM supercell at one k-point, with the atoms relaxed from where r²SCAN+rVV10 left them after a search in PBEsol, and from the structures that were supplied afterwards, and corrected for its size, with r²SCAN+rVV10's changes of energy in a larger supercell of 96 atoms at four k-points", "program": "Our DFT code, after the semilocal runs in VASP 6.6.1, with our own scripts for the search, the relaxations and the size correction", "known_error": "As it's run here, against 9 measured levels of interstitials (all in Si or Ge), this method was 0.23 eV off on average, or 20% of the gap (54% at worst), and mostly too high, where guessing mid-gap is 26% off. Any that it didn't find in the gap (2) count as at its edge. That missed our pass mark, since it lacked over a fifth of the levels. It gave no value for 1 more. As it's run here, against 31 measured levels of 4d and 5d metals on a site (21 in Si or Ge), this method was 0.17 eV off on average, or 13% of the gap (32% at worst), and mostly too high, where guessing mid-gap is 25% off. Any that it didn't find in the gap (6) count as at its edge. That passed our mark. It gave no value for 2 more. The tests of the method as it's run here weren't blind: the calculation, and our rules for which values count, were refined after results on those cases had been seen, though nothing was fitted to them."}, "values": {"host_band_gap_eV": 1.18, "stable_charges": [4, 3, 2, 1, 0], "further_charges_may_be_stable": true, "transition_levels": [{"charges": "+4/+3", "above_valence_band_eV": 0.12, "below_conduction_band_eV": 1.05}, {"charges": "+3/+2", "above_valence_band_eV": 0.18, "below_conduction_band_eV": 1.0}, {"charges": "+2/+1", "above_valence_band_eV": 0.89, "below_conduction_band_eV": 0.28}, {"charges": "+1/0", "above_valence_band_eV": null, "below_conduction_band_eV": null}], "capture_of_a_carrier": {"check_of_the_relaxation_energy": {"method": "r²SCAN+rVV10 in VASP, on its own structures, corrected for each cell's size", "in_the_first_supercell_at_one_k_point_eV": 0.72, "in_96_atoms_with_four_k_points_eV": 0.78}, "charge_before": 3, "captures": "electron", "zero_phonon_line_eV": 1.0, "relaxation_energy_eV": 0.67, "mean_phonon_energy_meV": null, "huang_rhys_factor": null, "classical_barrier_to_nonradiative_capture_eV": null, "emission_peak_if_radiative_eV": null, "emission_width_at_300_K_eV": null}}}}, "agreement": "The functionals r²SCAN+rVV10, HSE06 and DD-RSH-CAM agree that this defect can turn positive (a donor level), but not on its charges: in r²SCAN+rVV10 it is stable at a charge of +4, +2, +1 and 0; in HSE06 and DD-RSH-CAM at +4, +3, +2, +1 and 0. A level counts here however deep it is, and needn't dope the crystal. Further charges may be stable in each. Of the levels that can be compared, (+2/+1) differs most: r²SCAN+rVV10, HSE06 and DD-RSH-CAM put it 70%, 72% and 75% of the way up their gaps, and differ by 5% of the gap. Levels that aren't settled in HSE06 and DD-RSH-CAM are left out of this comparison, and may differ more. These results aren't independent: they share the structures that were supplied, the hybrids otherwise start from r²SCAN+rVV10's structures and spins, or from each other's, and try no other charge, and r²SCAN+rVV10 takes HSE06's band edges. At a charge of +1 the two hybrids ended in different structures. Each tried the other's only where its notes say so, and no value of r²SCAN+rVV10's comes from either. At a charge of +1 their spins differ, with a net moment of 1 μB in r²SCAN+rVV10, 1 μB in HSE06 and 5 μB in DD-RSH-CAM.", "formation_energy_from_the_elements_in_mid_gap": {"about": "The guest comes from its element at 0 K, and any atom that it replaces returns to its own, so no compound limits their chemical potentials. The Fermi level is in the middle of HSE06's gap, and each method has its own lowest charge there. The elements have r²SCAN's structures and magnetic orders in each method, but for weak moments and moves worth under 0.05 eV, and any change that r²SCAN found in a larger supercell is added in each, unless the notes on HSE06 say otherwise. Unless it's noted otherwise, the r²SCAN and rev-vdW-DF2 values are VASP's, shifted by our DFT code's difference from it on single points in r²SCAN. The HSE06 value comes from the same code and supercells as its levels, with no dispersion forces. The rev-vdW-DF2 value comes from single points in VASP on r²SCAN's structures and spins, at each charge within 0.5 eV of the lowest in r²SCAN. HSE06's and rev-vdW-DF2's formation energies haven't been checked against measurements. HSE06's value rests on elemental W, and a hybrid is poorly suited to a metal with partly filled d bands.", "r²SCAN+rVV10": {"program": "VASP, shifted towards our DFT code", "charge": 2, "energy_eV": 4.3}, "HSE06": {"program": "our DFT code", "charge": 2, "energy_eV": 4.44, "by_charge_with_fermi_level_at_valence_band_top_eV": {"+4": 2.99, "+3": 3.09, "+2": 3.29, "+1": 4.12}}, "rev-vdW-DF2": {"program": "VASP, shifted towards our DFT code", "charge": 2, "energy_eV": 4.15}, "agreement": {"on_the_sign": "they agree", "spread_eV": 0.29, "spread_as_percent_of_the_mean_size": 7}}, "explaining_quantities": {"about": "These are for the first supercell, and the charges that came out stable, except those whose energy is only an estimate. Each functional relaxes from the last one's structure, and stops once it's predicted to gain under 8 meV more (16 in r²SCAN, after its first step), so distances may be a few hundredths of an Å off its own minimum, or still the last one's. One k-point can split bonds that should be equal, by as much as 6% for a soft centre in a narrow gap, and so a splitting of that size doesn't show a real distortion. A guest's move off its site may be false too. Orbitals are Kohn–Sham ones at the supercell's one k-point, which misses the band edges, and count from that functional's own valence-band top with no correction for the cell's charge, so they aren't transition levels. The nearest atoms needn't all be bonded.", "host_band_edges_on_r²SCAN+rVV10's_structure_with_the_mean_potentials_aligned": {"r²SCAN+rVV10": {"valence_band_top_eV": 0.0, "conduction_band_bottom_eV": 0.81}, "HSE06": {"valence_band_top_eV": -0.21, "conduction_band_bottom_eV": 0.93}}, "host_static_permittivity_in_r²SCAN_principal_values": [13.2, 13.2, 13.2], "r²SCAN+rVV10": {"moments_and_shares": "within VASP's atomic spheres", "by_charge": {"+4": {"is_settled": false, "nearest_atoms_Å": {"P": [2.37, 2.41, 2.42], "As": [2.57]}, "largest_move_of_a_host_atom_Å": 0.28, "the_cell's_moment_μB": 2, "moment_on_the_guest_μB": 1.38, "highest_filled_orbital": {"eV": 0.2, "percent_on_the_guest": 58}, "lowest_empty_orbital": {"eV": 0.68, "percent_on_the_guest": 54}}, "+2": {"no_atom_moved_in_this_functional": true, "nearest_atoms_Å": {"P": [2.41, 2.42, 2.44], "As": [2.52], "In": [2.73]}, "largest_move_of_a_host_atom_Å": 2.83, "the_cell's_moment_μB": 2, "moment_on_the_guest_μB": 1.46, "highest_filled_orbital": {"eV": -0.05, "percent_on_the_guest": 17}, "lowest_empty_orbital": {"eV": 1.03, "percent_on_the_guest": 65}}, "+1": {"no_atom_moved_in_this_functional": true, "nearest_atoms_Å": {"P": [2.39, 2.39, 2.42], "As": [2.5], "In": [2.7]}, "largest_move_of_a_host_atom_Å": 2.8, "the_cell's_moment_μB": 1, "moment_on_the_guest_μB": 0.73, "highest_filled_orbital": {"eV": 0.81, "percent_on_the_guest": 65}, "lowest_empty_orbital": {"eV": 1.19, "percent_on_the_guest": 64}}, "0": {"no_atom_moved_in_this_functional": true, "nearest_atoms_Å": {"P": [2.36, 2.36, 2.41], "As": [2.49], "In": [2.68]}, "largest_move_of_a_host_atom_Å": 2.77, "the_cell's_moment_μB": 0, "highest_filled_orbital": {"eV": 0.94, "percent_on_the_guest": 64}, "lowest_empty_orbital": {"eV": 1.72, "percent_on_the_guest": 38}}}}, "HSE06": {"moments_and_shares": "Hirshfeld's and Voronoi's, in our DFT code", "by_charge": {"+4": {"nearest_atoms_Å": {"P": [2.36, 2.41, 2.41], "As": [2.57]}, "largest_move_of_a_host_atom_Å": 0.28, "the_cell's_moment_μB": 2, "moment_on_the_guest_μB": 1.3, "highest_filled_orbital": {"eV": 0.16, "percent_on_the_guest": 36}, "lowest_empty_orbital": {"eV": 1.14, "percent_on_the_guest": 33}}, "+3": {"nearest_atoms_Å": {"P": [2.4, 2.4, 2.41], "As": [2.8], "In": [2.97, 2.97]}, "largest_move_of_a_host_atom_Å": 0.25, "the_cell's_moment_μB": 3, "moment_on_the_guest_μB": 1.88, "highest_filled_orbital": {"eV": 0.21, "percent_on_the_guest": 32}, "lowest_empty_orbital": {"eV": 1.29, "percent_on_the_guest": 29}}, "+2": {"nearest_atoms_Å": {"P": [2.42, 2.43, 2.45], "As": [2.53], "In": [2.72]}, "largest_move_of_a_host_atom_Å": 2.83, "the_cell's_moment_μB": 2, "moment_on_the_guest_μB": 1.47, "highest_filled_orbital": {"eV": 0.0, "percent_on_the_guest": 12}, "lowest_empty_orbital": {"eV": 1.54, "percent_on_the_guest": 43}}, "+1": {"nearest_atoms_Å": {"P": [2.4, 2.4, 2.44], "As": [2.51], "In": [2.69]}, "largest_move_of_a_host_atom_Å": 2.8, "the_cell's_moment_μB": 1, "moment_on_the_guest_μB": 0.72, "highest_filled_orbital": {"eV": 0.75, "percent_on_the_guest": 46}, "lowest_empty_orbital": {"eV": 1.74, "percent_on_the_guest": 41}}}}, "DD-RSH-CAM": {"moments_and_shares": "Hirshfeld's and Voronoi's, in our DFT code", "by_charge": {"+4": {"nearest_atoms_Å": {"P": [2.37, 2.41, 2.41], "As": [2.56]}, "largest_move_of_a_host_atom_Å": 0.28, "the_cell's_moment_μB": 2, "moment_on_the_guest_μB": 1.37, "highest_filled_orbital": {"eV": 0.04, "percent_on_the_guest": 34}, "lowest_empty_orbital": {"eV": 1.17, "percent_on_the_guest": 31}}, "+3": {"nearest_atoms_Å": {"P": [2.4, 2.41, 2.41], "As": [2.73]}, "largest_move_of_a_host_atom_Å": 0.24, "the_cell's_moment_μB": 3, "moment_on_the_guest_μB": 1.92, "highest_filled_orbital": {"eV": 0.22, "percent_on_the_guest": 30}, "lowest_empty_orbital": {"eV": 1.28, "percent_on_the_guest": 29}}, "+2": {"nearest_atoms_Å": {"P": [2.41, 2.43, 2.44], "As": [2.53], "In": [2.73]}, "largest_move_of_a_host_atom_Å": 2.83, "the_cell's_moment_μB": 2, "moment_on_the_guest_μB": 1.51, "highest_filled_orbital": {"eV": 0.03, "percent_on_the_guest": 12}, "lowest_empty_orbital": {"eV": 1.65, "percent_on_the_guest": 41}}, "+1": {"nearest_atoms_Å": {"P": [2.52, 2.53, 2.53], "As": [2.77], "In": [2.94, 2.95, 2.98]}, "largest_move_of_a_host_atom_Å": 0.13, "the_cell's_moment_μB": 5, "moment_on_the_guest_μB": 2.86, "highest_filled_orbital": {"eV": 0.59, "percent_on_the_guest": 34}, "lowest_empty_orbital": {"eV": 2.08, "percent_on_the_guest": 20}}}}}, "structure": {"host": {"relaxed_in": "r²SCAN+rVV10", "relaxed_by": "our DFT code", "cell": {"a": 5.934}, "sites": [["In", "4e", 0.2539, 0.2539, 0.2539], ["As", "1a", 0, 0, 0], ["P", "3c", 0, 0.5, 0.5]], "starting_structure": "an ordered model of a disordered alloy, made by putting other elements into a structure from the Materials Project or the Crystallography Open Database and relaxing it with the learned potential PET-OMat"}, "defect_in_r²SCAN+rVV10": {"supercell_vectors_Å": [[-5.934, -5.934, 5.934], [-5.934, 5.934, 5.934], [-5.934, 0.0, -11.868]], "the_16_nearest_atoms_from_the_guest_by_charge_Å": {"+4, not settled": [["P", -1.36, -1.37, 1.38], ["P", -1.31, 1.39, -1.48], ["P", 1.5, 1.36, 1.31], ["As", 1.56, -1.39, -1.5], ["In", -3.13, 0.09, -0.04], ["In", 0.04, 0.08, 3.13], ["In", 0.08, 3.13, -0.04], ["In", 0.13, -3.16, -0.1], ["In", 0.07, 0.01, -3.27], ["In", 3.34, 0.02, -0.04], ["In", -2.79, 2.9, 2.81], ["As", 1.61, -1.49, 4.4], ["As", -4.4, -1.5, -1.59], ["P", -1.43, -4.45, -1.57], ["P", -1.41, 4.5, 1.44], ["P", -4.46, 1.56, 1.48]], "+2": [["P", -1.41, 1.41, 1.35], ["P", 1.42, -1.4, 1.37], ["P", 1.39, 1.34, -1.49], ["As", -1.43, -1.38, -1.55], ["In", -1.59, -1.62, 1.51], ["In", 0.11, 2.94, 2.82], ["In", 2.91, 2.91, -0.12], ["In", 2.99, 0.07, 2.83], ["In", -2.92, 2.94, -0.12], ["In", 3.01, -2.89, -0.02], ["In", 0.09, 2.91, -3.08], ["In", 0.06, -2.9, -3.1], ["In", 2.94, 0.06, -3.08], ["In", -2.98, 0.09, -3.13], ["In", -3.13, 0.33, 3.08], ["In", 0.38, -3.16, 3.07]], "+1": [["P", 1.44, -1.36, 1.34], ["P", -1.39, 1.39, 1.36], ["P", 1.39, 1.33, -1.47], ["As", -1.42, -1.36, -1.55], ["In", -1.57, -1.6, 1.51], ["In", 0.09, 2.93, 2.81], ["In", 2.99, 0.07, 2.82], ["In", 2.92, 2.9, -0.15], ["In", -2.9, 2.92, -0.08], ["In", 3.01, -2.89, -0.01], ["In", 0.12, 2.9, -3.07], ["In", 0.04, -2.9, -3.09], ["In", 2.94, 0.07, -3.07], ["In", -2.96, 0.08, -3.13], ["In", 0.44, -3.12, 3.05], ["In", -3.12, 0.35, 3.09]], "0": [["P", 1.43, -1.32, 1.33], ["P", -1.36, 1.4, 1.33], ["P", 1.39, 1.33, -1.46], ["As", -1.41, -1.36, -1.54], ["In", -1.54, -1.6, 1.49], ["In", 0.09, 2.93, 2.81], ["In", 2.98, 0.06, 2.83], ["In", -2.89, 2.93, -0.06], ["In", 2.92, 2.9, -0.16], ["In", 2.99, -2.88, 0.02], ["In", 0.15, 2.9, -3.06], ["In", 0.03, -2.9, -3.07], ["In", 2.94, 0.08, -3.05], ["In", -2.95, 0.06, -3.11], ["In", -3.09, 0.39, 3.06], ["In", 0.47, -3.12, 3.04]]}}}, "notes": {"on all the methods": ["Charges from +6 to −1 were calculated, in a supercell of 48 atoms whose images lie 10.3 Å apart. There, at one mean-value k-point, away from Γ, VASP relaxed 151 defect structures with PBEsol, and then, with r²SCAN+rVV10, the best at each charge that the defect held. A relaxation stops, often at its first step in the second functional, once it is predicted to gain under 4 meV more in the first or 8 meV in the second (16 after its first step), and that gain is counted. One that runs out of steps may have up to 50 meV left. The size correction (after Kumagai and Oba) uses a static permittivity of 13.2. Of the structures in PBEsol, 64 began from random places, at charges of +5, +4, +3, +2, +1 and 0. Where PBEsol left other forms near the best there, the lowest few were relaxed in r²SCAN+rVV10 too. Last, ten in PBEsol began from the best structure of a nearby charge. That stage, with its finds carried to nearby charges, lowered the first supercell's own state by 0.06 eV at 0. Since the first supercell's size can decide between close structures, three more of them, at a charge of +2, were relaxed in r²SCAN+rVV10 in a larger one too. For the charge +2 such a structure lies 0.18 eV (16% of HSE06's gap) below the earlier choice there, and 0.02 eV below it in the first supercell. It takes that one's place in both cells, in another spin that lowers it further in the first. Unless it was supplied later, a structure that was replaced didn't go on to the hybrids, in which it could be the lower. After all that, three more structures were supplied, since other runs of ours suggested a lower state or a further stable charge. At +2, +1 and 0 there were three that we had reached by relaxations, at this charge or others, from a starting structure with the guest in a host atom's place and that atom beside it. Each was relaxed in r²SCAN+rVV10 in the first supercell and, if it was sound there, in the larger one, which decides. That lowered r²SCAN+rVV10's own state by 0.37 eV at +2, 0.31 eV at +1 and 0.25 eV at 0. Each form that we had reached so was also tried in PBEsol at any nearby charge where it seemed promising, and only the best were supplied.", "But for what was supplied, only its likeliest places and some random ones were calculated, so a lower one may have been missed.", "A guest that takes a host atom's site, and leaves that atom between the others, can count as this defect too, but the search often misses such forms. The values aren't compared with those of the two as separate defects, which may cost less.", "Only the nearest neighbours are listed, so longer bonds may be left out.", "Every value leaves out spin–orbit coupling, which in r²SCAN+rVV10 narrows the host's gap by 0.05 eV (6%). It is strong in the 5d shell of W, so any level or spin that involves that shell is less sure.", "The host was relaxed with its symmetry kept. On a coarser k-mesh that both codes took, VASP's gap with the supercell's PAW files differs from our DFT code's in HSE06 by −0.004 eV (−0.3%), and in DD-RSH-CAM by −0.033 eV (−2.8%).", "DD-RSH-CAM's share of exact exchange comes from the electronic permittivity in r²SCAN, and wasn't made self-consistent. Fitted to the screening in the random-phase approximation on r²SCAN's bands, its inverse range is 1.20 Å⁻¹.", "The search can still miss a lower structure. In 91 settled defects of a random sample, twelve further random starting structures at each charge that they held lowered the least energy at some Fermi level by over 0.1 eV in 11, in r²SCAN's first supercell. The median of those falls was 0.4 eV (17% of the gap), and the largest 1.9 eV. Counting unstable charges too, 27 of 424 states fell by over 0.1 eV. This record's values include no such further random structures.", "At a charge of 0, the stage with random starts replaced the search's earlier state, for a gain of under 0.5 eV. That earlier state didn't go on to any larger supercell or hybrid, where it could be the lower. ", "To scale any error here, 0.1 eV is 8.7% of this crystal's gap in HSE06. The tests and other runs of ours that the methods' notes cite mostly used earlier builds of the programs."], "on r²SCAN+rVV10": ["Aligned by the mean electrostatic potential, HSE06's valence-band top lies 0.21 eV below r²SCAN+rVV10's, and its conduction-band bottom 0.12 eV above r²SCAN+rVV10's, whose gap is 0.81 eV with the supercell's settings. Unless it is said below, a deep level stays put while those edges move, so its depth changes by that edge's shift.", "With r²SCAN+rVV10, VASP also relaxed the states that are stable or nearly so in a larger supercell, of 96 atoms whose images lie 14.5 Å apart, and corrected them likewise. That changed their energies by −0.23 eV at +5, −0.22 eV at +4, −0.06 eV at +3, −0.12 eV at +2, −0.13 eV at +1 and −0.20 eV at 0. In that cell they and the perfect crystal were last relaxed with four k-points in place of one, which by itself changed their energies by up to 0.10 eV. The results include those changes, while the structures and the relaxation that follows a capture are the first cell's. Any other charge takes the change of the nearest one that was repeated, or of that one's earlier structure where the larger cell chose another. Counting from the valence-band top, and with the structures that the larger cell chose, the first cell alone gave (+4/+3) at 0.01 eV; (+3/+2) at 0.04 eV; (+2/+1) at 0.82 eV; (+1/0) not settled. A still larger cell might move the formation energy by up to as much again, either way.", "The level (+4/+2) takes more than one electron at once, but there the charge +3 lies 0.09 eV higher, so near that a negative U isn't shown.", "At a charge of +4, with two unpaired electrons and 87% of the atoms' spin on one W, it has 3 P at 2.37 to 2.42 Å and 1 As at 2.57 Å. At a charge of +2, with two unpaired electrons and 78% of the atoms' spin on one W, it has 3 P at 2.41 to 2.44 Å, 1 As at 2.52 Å and 1 In at 2.73 Å, and one In atom has moved 2.8 Å away from it. At a charge of +1, with one unpaired electron and 78% of the atoms' spin on one W, it has 3 P at 2.39 to 2.42 Å, 1 As at 2.50 Å and 1 In at 2.70 Å, and one In atom has moved 2.8 Å away from it. At a charge of 0, it has 3 P at 2.36 to 2.41 Å, 1 As at 2.49 Å and 1 In at 2.68 Å, and one In atom has moved 2.8 Å away from it.", "These energies put the crystal 4 meV per atom above its competing phases of other formulas, which is within the functional's error, so it is taken as level with them, which narrows the chemical potentials' range or fixes them. From its element at 0 K, whatever else that would form, it costs 0.17 eV less.", "At a charge of +1 the defect can capture a hole from the valence-band top, which frees 0.81 eV. The atoms then move, by 1.4 amu^½ Å in mass-weighted distance, and give 0.08 eV to phonons, so the emission peaks at 0.73 eV. Of that relaxation, 0.03 eV is the correction for the cell's size, mostly for the ions' polarisation beyond it. The motion and its forces are only those within the cell. They relax too little within the cell for the phonons' energy to be told from noise, but by a classical estimate the band is 0.15 eV wide at half its height at 300 K. As it came, that energy is 26 meV, for a Huang–Rhys factor of 2.9, which is only for information. The two states' parabolas cross 1.8 eV up, which is the classical barrier to capture without light. Any error in HSE06's gap passes into these energies. This isn't the light of a transition within W's own d or f shells, which wasn't calculated. With so little relaxation the barrier can't be told from noise either. In our tests of an earlier version of this method in GaN, emission peaks were 0.15 to 0.9 eV too low, or 4 to 26% of its gap.", "Where W has a partly filled d or f shell, its levels are less sure, since r²SCAN misplaces such a shell. The spin isn't settled, since in the first supercell, with no unpaired electrons the charge of +4 lies only about 0.11 eV higher than with two. That near the valence-band top, and at so high a charge, (+4/+2) may not lie in the gap at all, given the error of the correction for the cell's size. The study stops at a charge of −1, though the defect may have room for more electrons. So a level may be missing, and the formation energy too high where the Fermi level is high. Runs beyond it were made, but some didn't settle or moved atoms too far out for this cell.", "With the Fermi level at the valence-band top, the formation energy is 4.18 eV at a charge of +6. By these runs that charge is never stable, and in a larger cell the defect may not keep it.", "At a charge of +5, where it isn't stable, the last carriers may be the band's own, which only so small a cell holds near the defect. The size correction reaches 3.6 eV in the first supercell, so the energy at a charge of +5 and +4 is less sure. The level (+4/+2) lies inside r²SCAN's own valence band, and would leave the gap if it moved with that edge to HSE06's.", "The chemical potentials rest on energies at 0 K in r²SCAN+rVV10, by our DFT code, of the elements, the host and any competing phases, each relaxed within its symmetry and searched for lower magnetic states in small cells. Those phases were picked from lists of known and predicted crystals by earlier calculations and learned potentials' estimates, so one may have been missed. Unmeasured cells that seem to be only the host with a little of the guest weren't counted.", "At a charge of +2, +1 and 0 it has in effect taken one In's site in the first supercell, so the atom without a site is the host's."], "on HSE06": ["Our DFT code then relaxed the perfect cell and 18 of the defect's structures in HSE06, on the same lattice but without dispersion forces. The perfect cell's atoms hardly moved. The valence-band top and the gap of 1.15 eV are HSE06's by our DFT code for the crystal's own cell, whose atoms were relaxed likewise, but on a k-mesh and with its symmetry kept. That hardly changed the gap.", "At each structure's end our DFT code searched for a lower electronic state, with the net spin free. The atoms were held in that search, so it can miss a state that is lower only once they have moved. For the states that count it found none more than 0.03 eV lower.", "Last, this hybrid relaxed the defect straight from each supplied structure. At +2, +1 and 0 that gave the state that counts, whose gain on relaxing is from there.", "With r²SCAN+rVV10, VASP also relaxed the states that are stable or nearly so in a larger supercell, of 96 atoms whose images lie 14.5 Å apart, and corrected them likewise. That changed their energies by −0.23 eV at +5, −0.22 eV at +4, −0.06 eV at +3, −0.12 eV at +2, −0.13 eV at +1 and −0.20 eV at 0. In that cell they and the perfect crystal were last relaxed with four k-points in place of one, which by itself changed their energies by up to 0.10 eV. HSE06 wasn't run in that cell, and its energies at those charges are given the same changes. Any other charge takes the change of the nearest one that was repeated, or of that one's earlier structure where the larger cell chose another.", "As the Fermi level rises through the gap, the defect's charge goes from +4 to +3, then +2, then +1, then 0. (+4/+3) lies 0.10 eV above the valence-band top and 1.05 eV below the conduction-band bottom. (+3/+2) lies 0.21 eV above the valence-band top and 0.94 eV below the conduction-band bottom. (+2/+1) lies 0.83 eV above the valence-band top and 0.32 eV below the conduction-band bottom. (+1/0) isn't settled: at a charge of 0, a further electron may well be held like the one before it, but this method can't show by how much. It isn't known whether the defect can turn negative.", "Counting from the valence-band top, the study from r²SCAN+rVV10's energies, in the same gap, has (+4/+2) at 0.07 eV; (+2/+1) at 0.81 eV; (+1/0) at 1.10 eV.", "At a charge of +4, with two unpaired electrons and 65% of the atoms' spin on one W, it has 3 P at 2.36 to 2.41 Å and 1 As at 2.57 Å. At a charge of +3, with three unpaired electrons and 63% of the atoms' spin on one W, it has 3 P at 2.40 Å and 1 As at 2.80 Å. At a charge of +2, with two unpaired electrons and 74% of the atoms' spin on one W, it has 3 P at 2.42 to 2.45 Å, 1 As at 2.53 Å and 1 In at 2.72 Å, and one In atom has moved 2.8 Å away from it. At a charge of +1, with one unpaired electron and 72% of the atoms' spin on one W, it has 3 P at 2.40 to 2.44 Å, 1 As at 2.51 Å and 1 In at 2.69 Å, and one In atom has moved 2.8 Å away from it.", "The defect's own relaxation in HSE06 gained 0.04 eV at +6, 0.02 eV at +5, 0.01 eV at +4, 0.04 eV at +3, 0.01 eV at +2, 0.01 eV at +1, 0.01 eV at 0 and 0.02 eV at −1.", "At a charge of +1 the defect can capture a hole from the valence-band top, which frees 0.83 eV. The atoms then move, by 1.4 amu^½ Å in mass-weighted distance, and give 0.09 eV to phonons, so the emission peaks at 0.74 eV. Of that relaxation, 0.03 eV is the correction for the cell's size, mostly for the ions' polarisation beyond it. The motion and its forces are only those within the cell. They relax too little within the cell for the phonons' energy to be told from noise, but by a classical estimate the band is 0.16 eV wide at half its height at 300 K. As it came, that energy is 26 meV, for a Huang–Rhys factor of 3.5, which is only for information. The two states' parabolas cross 1.5 eV up, which is the classical barrier to capture without light. Any error in HSE06's gap passes into these energies. This isn't the light of a transition within W's own d or f shells, which wasn't calculated. With so little relaxation the barrier can't be told from noise either. This hybrid's light, as it's calculated here, wasn't checked against measurement.", "Where W has a partly filled d or f shell, its levels are less sure, since its starting structures and spins come mostly from semilocal functionals, and a hybrid too can misplace such a shell. That near the valence-band top, and at so high a charge, (+4/+3) and (+3/+2) may not lie in the gap at all, given the error of the correction for the cell's size. The study stops at a charge of −1, though the defect may have room for more electrons. So a level may be missing where the Fermi level is high. Runs beyond it were made, but some didn't settle or moved atoms too far out for this cell.", "These further numbers aren't settled. By HSE06's own states, at +6, +5, +4, +3, +2, +1, 0 and −1, (+1/0) lies 0.03 eV inside the conduction band.", "The charge +3 is stable by only 0.05 eV, which is within this method's error, so it may not be stable at all.", "At a charge of +2 and +1 it has in effect taken one In's site in the first supercell, so the atom without a site is the host's."], "on DD-RSH-CAM": ["Our DFT code then relaxed the perfect cell and 18 of the defect's structures in DD-RSH-CAM, on the same lattice but without dispersion forces. The perfect cell's atoms hardly moved. The valence-band top and the gap of 1.18 eV are DD-RSH-CAM's by our DFT code for the crystal's own cell, whose atoms were relaxed likewise, but on a k-mesh and with its symmetry kept. That hardly changed the gap. DD-RSH-CAM's share of exact exchange falls from 100% at short range to 10% at long range, which is the inverse of the crystal's electronic permittivity, and is half way between at 0.4 Å.", "At each structure's end our DFT code searched for a lower electronic state, with the net spin free. The atoms were held in that search, so it can miss a state that is lower only once they have moved. For the states that count it found none more than 0.03 eV lower.", "Last, this hybrid relaxed the defect straight from each supplied structure. At +2 and 0 that gave the state that counts, whose gain on relaxing is from there. At +1 that gave no clearly lower state that is counted.", "With r²SCAN+rVV10, VASP also relaxed the states that are stable or nearly so in a larger supercell, of 96 atoms whose images lie 14.5 Å apart, and corrected them likewise. That changed their energies by −0.23 eV at +5, −0.22 eV at +4, −0.06 eV at +3, −0.12 eV at +2, −0.13 eV at +1 and −0.20 eV at 0. In that cell they and the perfect crystal were last relaxed with four k-points in place of one, which by itself changed their energies by up to 0.10 eV. DD-RSH-CAM wasn't run in that cell, and its energies at those charges are given the same changes. Any other charge takes the change of the nearest one that was repeated, or of that one's earlier structure where the larger cell chose another. But the hybrid's state takes −0.05 eV at +1 instead, which is r²SCAN+rVV10's change for another of its structures or spins.", "As the Fermi level rises through the gap, the defect's charge goes from +4 to +3, then +2, then +1, then 0. (+4/+3) lies 0.12 eV above the valence-band top and 1.05 eV below the conduction-band bottom. (+3/+2) lies 0.18 eV above the valence-band top and 1.00 eV below the conduction-band bottom. (+2/+1) lies 0.89 eV above the valence-band top and 0.28 eV below the conduction-band bottom. (+1/0) isn't settled: at a charge of 0, a further electron may well be held like the one before it, but this method can't show by how much. It isn't known whether the defect can turn negative.", "Counting from the valence-band top, the study from r²SCAN+rVV10's energies, in HSE06's gap of 1.1 eV, has (+4/+2) at 0.07 eV; (+2/+1) at 0.81 eV; (+1/0) at 1.10 eV. That puts (+4/+2) 1.07 eV, (+2/+1) 0.34 eV and (+1/0) 0.05 eV below HSE06's conduction-band bottom.", "At a charge of +4, with two unpaired electrons and 69% of the atoms' spin on one W, it has 3 P at 2.37 to 2.41 Å and 1 As at 2.56 Å. At a charge of +3, with three unpaired electrons and 64% of the atoms' spin on one W, it has 3 P at 2.41 Å and 1 As at 2.73 Å. At a charge of +2, with two unpaired electrons and 76% of the atoms' spin on one W, it has 3 P at 2.41 to 2.44 Å, 1 As at 2.53 Å and 1 In at 2.73 Å, and one In atom has moved 2.8 Å away from it. At a charge of +1, with five unpaired electrons and 57% of the atoms' spin on one W, it has 3 P at 2.53 Å, 1 As at 2.77 Å and 3 In at 2.94 to 2.98 Å.", "The defect's own relaxation in DD-RSH-CAM gained 0.02 eV at +6, 0.01 eV at +5, 0.01 eV at +4, 0.02 eV at +3, 0.01 eV at +2, 0.01 eV at +1, 0.01 eV at 0 and 0.02 eV at −1.", "At a charge of +3 the defect can capture an electron from the conduction-band bottom, which frees 1.00 eV. The atoms then rearrange, by 47.7 amu^½ Å in mass-weighted distance, and give 0.67 eV to phonons, so the emission peaks at 0.33 eV. Of that relaxation, 0.03 eV is the correction for the cell's size, mostly for the ions' polarisation beyond it. The motion and its forces are only those within the cell. An atom moves by 1.5 Å or more, even to the nearest copy of the final structure. Any error in DD-RSH-CAM's gap passes into these energies. So this capture's relaxation may include a step from one well to another, which one pair of parabolas doesn't describe, and no phonon energy, Huang–Rhys factor, barrier or width is given. The two charges' structures weren't found in matching places and orientations, and copies that are alike in the crystal can differ in energy in this supercell at its one k-point. So the final state was relaxed again from its copy nearest the initial structure, and ended 0.12 eV higher. The relaxation above is to the state as first found, and is unsure by at least that difference, which is 18% of it. This isn't the light of a transition within W's own d or f shells, which wasn't calculated. By these energies so much of what the capture frees goes to phonons that it would hardly give light, so its peak is only for information. This hybrid's light, as it's calculated here, wasn't checked against measurement. The guest has a host atom's site at a charge of +2 but not at +3, so the zero-phonon line and any relaxation energy include that rearrangement, which a capture may not bring about.", "Where W has a partly filled d or f shell, its levels are less sure, since its starting structures and spins come mostly from semilocal functionals, and a hybrid too can misplace such a shell. That near the valence-band top, and at so high a charge, (+4/+3) and (+3/+2) may not lie in the gap at all, given the error of the correction for the cell's size. The study stops at a charge of −1, though the defect may have room for more electrons. So a level may be missing where the Fermi level is high. Runs beyond it were made, but some didn't settle or moved atoms too far out for this cell.", "These further numbers aren't settled. By DD-RSH-CAM's own states, at +6, +5, +4, +3, +2, +1, 0 and −1, (+1/0) lies 0.03 eV inside the conduction band.", "The charge +3 is stable by only 0.03 eV, which is within this method's error, so it may not be stable at all.", "At a charge of +2 it has in effect taken one In's site in the first supercell, so the atom without a site is the host's."]}, "run_times": ["HSE06 single point, with a search for lower states, in our DFT code (48 atoms): 427 s on 8 vCPUs (Intel Xeon).", "HSE06 relaxation, with a search for lower states, in our DFT code, 16 runs (48 to 49 atoms): 223 to 1,525 s each on 8 vCPUs (AMD EPYC, Intel Xeon).", "HSE06 band edges of the host in our DFT code, 2 runs (8 atoms): 19 to 23 s each on 16 vCPUs (Intel Xeon).", "HSE06 relaxation of the host's own cell in our DFT code (8 atoms): 31 s on 8 vCPUs (Intel Xeon).", "DD-RSH-CAM single point, with a search for lower states, in our DFT code (48 atoms): 555 s on 8 vCPUs (Intel Xeon).", "DD-RSH-CAM relaxation, with a search for lower states, in our DFT code, 16 runs (48 to 49 atoms): 230 to 2,096 s each on 8 vCPUs (AMD EPYC, Intel Xeon).", "DD-RSH-CAM band edges of the host in our DFT code, 2 runs (8 atoms): 21 to 28 s each on 16 vCPUs (AMD EPYC, Intel Xeon).", "DD-RSH-CAM relaxation of the host's own cell in our DFT code (8 atoms): 18 s on 8 vCPUs (AMD EPYC).", "HSE06 relaxation, with a search for lower states, in our DFT code, 3 runs (49 atoms): 15 to 25 s each on one H100.", "HSE06 single point, with a search for lower states, in our DFT code (49 atoms): 16 s on one H100.", "DD-RSH-CAM relaxation, with a search for lower states, in our DFT code, 4 runs (49 atoms): 24 to 37 s each on one H100.", "DD-RSH-CAM single point, with a search for lower states, in our DFT code (49 atoms): 26 s on one H100.", "HSE06 single point of a reference in our DFT code (1 atoms): 14 s on 8 vCPUs (AMD EPYC).", "r²SCAN+rVV10 single point, with a search for lower states, in our DFT code, 5 runs (48 to 49 atoms): 34 to 147 s each on 8 vCPUs (AMD EPYC, AMD EPYC 9755).", "r²SCAN+rVV10 single point of a reference in our DFT code (1 atoms): 9 s on 8 vCPUs (Intel Xeon).", "G₀W₀ of the host in our DFT code (8 atoms): 25 s on 16 vCPUs (Intel Xeon).", "G₀W₀ of a doped supercell in our DFT code (49 atoms): 115 s on 16 vCPUs (AMD EPYC 9755)."]}